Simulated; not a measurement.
{"formula": "ScMnGa", "space_group": "P6_3/mmc", "property": "orbital make-up of the electronic states", "method": {"name": "r²SCAN, with Löwdin's projections of the states", "program": "our DFT code", "known_error": "In our tests on 61 crystals, our DFT code and VASP agreed within 0.05 eV on a centre and 1 point on a share nine times in ten, but another choice of orbitals often changes a share by 10 to 60% of itself, and typically moves a centre by 0.1 eV, or by 0.3 for an early metal's d and 0.7 for a metal's p."}, "notes": ["Our DFT code projects the states on free atoms' orbitals, made orthogonal by Löwdin's method, and our own script averages over energy, so counts and shares are approximate.", "A shell's centre is the mean energy of the middle 80% of its filled states, over all its element's atoms, and its marks are the means around their 10% and 90% points. Its count includes its share of the bonds, so a formally empty shell has one too.", "Energies are from the Fermi level, and states are counted down to −12 eV, or −17 for Sc 3d, Ga 4s and Ga 4p. A shell may have gaps between its marks, so its centre is a mean and needn't be a level. Weight in a distant band can pull a mark far out, and the centre too.", "Densities of states are of both spins, and are converged to about 5%, except beside narrow peaks and in dips. Those at the Fermi level are averaged over about 0.1 eV, so beside a steep edge they take in its tail.", "The rest of the states lies in shells that aren't named, such as most elements' outer s, or in no orbital, as between the atoms. Most metals' empty p shells aren't projected on, so their neighbours' counts and shares take in part of that weight.", "The d shell of Sc is wide enough to take in part of the neighbours' states, so its weight in the filled states and at the Fermi level can be too high.", "The remaining notes are on the crystal's structure and ground state.", "A non-collinear magnetic order, of which none was calculated, may be lower.", "r²SCAN can give a metal moments that are too large, or that the real one lacks, and can choose the wrong order.", "r²SCAN's large moments on Mn made several metals' volumes over 5% too large in our tests."], "caution": "The crystal's structure or ground state is in some doubt; see the notes after the results.", "values": {"filled_shells": {"Sc 3d": {"electrons_per_atom": 1.9, "centre_eV": -1.68, "lower_mark_eV": -5.1, "upper_mark_eV": -0.2}, "Mn 3d": {"electrons_per_atom": 5.5, "centre_eV": -3.1, "lower_mark_eV": -4.0, "upper_mark_eV": -1.1}, "Ga 4s": {"electrons_per_atom": 1.3, "centre_eV": -6.65, "lower_mark_eV": -8.0, "upper_mark_eV": -3.0}, "Ga 4p": {"electrons_per_atom": 2.9, "centre_eV": -2.3, "lower_mark_eV": -4.7, "upper_mark_eV": -0.7}}, "states_at_the_fermi_level_per_eV_per_atom": 0.65, "mean_states_per_eV_per_atom_in_ranges_from_the_fermi_level": {"−1.5 to 0 eV": 0.7, "−0.3 to 0 eV": 0.62, "0 to 0.3 eV": 0.58, "0 to 1.5 eV": 0.74}, "shares_at_the_fermi_level_percent": {"Sc 3d": 47, "Mn 3d": 30, "Ga 4p": 13, "Ga 4s": 1, "the rest": 9}, "states_at_the_fermi_level_per_eV_per_atom_of_its_element": {"Sc 3d": 0.91, "Mn 3d": 0.59, "Ga 4s": 0.015, "Ga 4p": 0.25}}, "structure": {"cell": {"a": 4.473, "c": 6.107}, "sites": [["Sc", "2a", 0, 0, 0], ["Mn", "2c", "1/3", "2/3", 0.25], ["Ga", "2d", "1/3", "2/3", 0.75]], "relaxed_in": "r²SCAN", "starting_structure": "a calculated one from the Alexandria database"}, "ground_state": {"method": "r²SCAN", "program": "our DFT code", "energy_above_hull_meV_per_atom": 39, "magnetic_order": "antiferromagnetic"}, "notes_on_the_results": {"notes": ["Within 1.5 eV of the Fermi level the density of states, per eV and atom and averaged over about 0.1 eV, is highest (1.06) at +1.25 eV. Within 1.5 eV of the Fermi level it is lowest (0.43) at −0.45 eV.", "The remaining notes are on the crystal's structure and ground state.", "The crystal lies 39 meV per atom above another structure of this formula, one from our own calculations in space group P-62m.", "In its magnetic order, a distortion strains the crystal by up to 0.4% and shifts atoms by up to 0.05 Å, which is averaged out in the structure that is given."]}, "run_times": {"this_property": ["Our DFT code, r²SCAN single point with density of states (24 atoms, 120 k-points, 792-point k-mesh for the density of states, spin-polarised): 2.4 min on 16 vCPUs (Intel Xeon)."]}}